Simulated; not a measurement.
{"formula": "LiBH4", "space_group": "P6_3mc", "property": "spin–orbit splittings at the band edges", "method": {"name": "r²SCAN with spin–orbit coupling", "program": "dft", "known_error": "In our tests on 11 semiconductors with no atom heavier than tellurium, r²SCAN's split-off energies were typically 5% under the measured ones (in Carrier and Wei, arXiv:cond-mat/0403409), while its gaps are usually too narrow, and its spin splittings have had only one test against measurement (Sakano et al., arXiv:1205.3005)."}, "notes": ["The bands, and so the gap, were made self-consistent with spin–orbit coupling, with no atom moved.", "Coordinates of k are in the reciprocal axes of the conventional cell.", "The remaining notes are on the crystal's structure and ground state.", "A real form can lie above another if it is made at high pressure or temperature. DFT can also misrank two forms, as r²SCAN puts rutile above anatase, and hcp Co above bcc.", "The gap in r²SCAN is typically 20 to 30% too narrow, by our tests."], "caution": "The crystal's structure or ground state is in some doubt; see the notes after the results.", "structure": {"cell": {"a": 4.186, "c": 7.231}, "sites": [["Li", "2b", "1/3", "2/3", 0], ["B", "2b", "1/3", "2/3", 0.5719], ["H", "2b", "1/3", "2/3", 0.7395], ["H", "6c", 0.1757, 0.8243, 0.5149]], "relaxed_in": "r²SCAN", "starting_structure": "a calculated one from the Materials Project"}, "values": {"r²SCAN_gap_without_the_coupling_eV": 7.31, "r²SCAN_gap_with_the_coupling_eV": 7.31, "valence_top_at": "near k = (0.04, 0, 0)", "conduction_bottom_at": "near k = (0.5, 0, 0.21)", "valence_spin_splitting_meV": 0, "conduction_spin_splitting_meV": 0}, "ground_state": {"method": "r²SCAN", "program": "dft", "energy_above_hull_meV_per_atom": 35, "magnetic_order": "none"}, "notes_on_the_results": {"notes": ["Without the coupling, neither edge is a threefold level that lies clear of the other bands, so no split-off energy is given.", "Spins at the valence edge: the band's two branches lie within 1 meV of each other. The edge lies 0.072 Å⁻¹ from Γ, where time reversal makes them meet, and 1.6 meV higher than the band there. That is more than the splitting, so the edge has been moved by something else, and no linear coefficient describes it.", "Spins at the conduction edge: the band's two branches lie within 1 meV of each other. The edge lies 0.181 Å⁻¹ from M, where time reversal makes them meet, and 29 meV lower than the band there. That is more than the splitting, so the edge has been moved by something else, and no linear coefficient describes it.", "The remaining notes are on the crystal's structure and ground state.", "The crystal's relaxation moved far from the starting structure.", "The crystal lies 35 meV per atom above another structure of this formula, one from the Materials Project in space group Pnma."]}, "run_times": {"this_property": ["r²SCAN+SOC single point with band energies (12 atoms, 144 k-points, with a search for the band edges over many further k-points): 6 s on 16 vCPUs (AMD EPYC)."]}}